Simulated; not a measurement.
{"film": "amorphous SiOCN with 11% H", "gas": "NH₃", "method": "Plane-wave PAW DFT in VASP 6.6.1, at Γ, in fixed periodic cells with one neutral molecule or atom of the gas. The learned potential PET-MAD-S 1.6, with D3, proposed the sites and paths, and chose the optimiser's steps. Any structure here was then relaxed on r²SCAN+rVV10's own forces, with a cutoff of 400 eV and VASP's standard PAW datasets for most non-metals. Those settings also gave the vibrations, and leave multiple bonds such as N₂'s about 1% too long. Energies are single points at those structures, with more accurate datasets and a cutoff of 600 eV, in r²SCAN+rVV10, rev-vdW-DF2, PBE0-D3(BJ) and r²SCAN. The last lacks long-range dispersion, and any of them may prefer another site or path than the first's. Spin is assumed to be absent. Energies have no zero-point or thermal term, unless they say so.", "cells": "The film is modelled by 5 periodic cells, with no surface, which were chosen from 12 for a low energy and a wide gap. Each was built from chosen groups, with no dangling bond, by Wooten, Winer and Weaire's bond switching on our own rough springs, at a chosen 2.25 g/cm³, so its chemistry is assumed, and a deposited film has more defects. The learned potential PET-MAD-S 1.6 then relaxed each, with or without a brief anneal, and kept whichever of 40 or more local disturbances lowered it, and r²SCAN+rVV10 relaxed it to zero stress. This case tried 5 of them, with their atoms relaxed again in VASP.", "check_against_measurements": "This case has no verdict of its own. r²SCAN+rVV10's medians, with zero-point energy, were compared with measurements by marks that were set beforehand. For He, Ne, H₂, O₂, Ar and N₂ in plain, melt-quenched amorphous SiO₂ they're 0.07 eV from silica glass's heats of solution on average, and five bind too strongly. That passes the mark of 0.1 eV, but is 64% of their mean size, so it shows little more than that they're small. SiO₂ of ordinary density that was built by bond switching does the same.", "known_errors": "These are in r²SCAN+rVV10, with percentages of the values' mean size. A case's cells scatter by 0.12 eV (33%) on average, as a standard deviation, so a median of five is itself rough. In cells of 22 films, nearly all of light elements, eight k-points, relaxing at the final settings, or single points in a second code (our DFT code) each moved the value by at most 0.006 eV (under 2%) on average, as did eight copies of the cell with one molecule, in the learned potential. A harder search from another seed found a site more than 0.05 eV lower in 1 of 30 cells, by 0.38 eV (57% of that one).", "film_alone": {"atoms_in_a_cell": {"Si": 40, "O": 40, "N": 18, "C": 10, "H": 14}, "density_g_per_cm3": 2.34, "median_gap_at_Γ_eV": {"r²SCAN+rVV10": 4.68, "rev-vdW-DF2": 4.05, "PBE0-D3(BJ)": 6.46, "r²SCAN": 4.78}}, "definitions": "A cell's energy of solution is that of moving one molecule or atom from the vacuum to the lowest site found in that cell, and is negative where it binds. The gas has to stay whole, with no new covalent bond, though it may bind to a metal's ion, and H₂O, NH₃, HF and H₂ to any cation. The potential relaxed it from dozens of starts in each cell, and r²SCAN+rVV10 from the lowest few of those. A real film also has rare sites that cells so small lack, which could hold the first of a gas more tightly. The gas's vibrations are harmonic, with the film held. One whose force constant is negative or under 0.05 eV/Å² is listed as soft, and is raised to that wherever it's used. The film's strain energy is that of its atoms as they stand, with the gas taken away, minus the relaxed film's. Two of the film's atoms count as bonded up to 0.33 Å beyond their covalent radii's sum, but not a metal to a metal, Si or Ge, nor two cations that only share an edge. A bond is listed as broken or made only if their distance also changes by more than 0.5 Å.", "cells_with_a_value": 5, "free_gas_in_r²SCAN+rVV10": {"bonds_Å": [1.017, 1.017, 1.018], "wavenumbers_per_cm": [1030, 1650, 1650, 3460, 3580, 3580]}, "median_energy_of_solution_eV": {"r²SCAN+rVV10": -0.74, "rev-vdW-DF2": -0.7, "PBE0-D3(BJ)": -0.73, "r²SCAN": -0.51}, "methods_with_dispersion_agree": {"on_the_sign": true, "spread_eV": 0.04, "as_a_percent_of_r²SCAN+rVV10's": 5}, "r²SCAN+rVV10's_median_with_the_gas's_zero-point_energy_eV": -0.65, "by_cell": {"cell 1": {"energy_above_the_free_gas_eV": {"r²SCAN+rVV10": -0.74, "rev-vdW-DF2": -0.7, "PBE0-D3(BJ)": -0.73, "r²SCAN": -0.51}, "r²SCAN+rVV10": {"zero-point_energy_above_the_free_gas's_eV": 0.09, "gas's_wavenumbers_per_cm": [130, 140, 200, 210, 400, 430, 1130, 1630, 1650, 3430, 3540, 3540], "gas's_bonds_Å": [1.02, 1.02, 1.021], "nearest_contacts_Å": "N···H 1.87, H···O 2.25, H···O 2.27, H···O 2.29, N···N 2.90, H···H 2.91", "gas's_Bader_charge": 0.04, "from_its_centre_to_the_untouched_film's_nearest_atom_Å": 1.99, "film's_largest_move_Å": "H 0.17", "film's_strain_energy_eV": 0.06, "film's_bonds_changed": "none", "gas's_atoms_from_its_centre_Å": "N 0.00 0.04 0.06; H -0.33 0.57 -0.75; H 0.95 -0.26 -0.15; H -0.57 -0.81 0.10", "film's_atoms_within_4_Å_of_that_centre": "H 0.13 1.26 1.47; N 0.15 2.13 2.05; O 2.54 -1.57 0.75; O 0.51 2.00 -2.32; H 0.41 -1.39 -2.78; O -1.23 -2.79 -0.79; H 1.85 2.57 0.35; N 2.52 2.21 -0.34; O -2.58 0.60 2.14; H 0.86 -1.84 2.81; H -3.39 -0.98 -0.72; O 1.17 -3.45 -0.43; Si -0.80 3.34 1.31; Si 1.86 -3.07 0.98; O -2.33 2.78 0.97; Si 2.05 2.47 -1.97; H -0.63 0.06 3.73; Si 0.05 -3.49 -1.61; O -2.54 -1.89 2.23; Si -3.50 -0.65 1.77; C 0.43 -2.44 -3.12"}}, "cell 2": {"energy_above_the_free_gas_eV": {"r²SCAN+rVV10": -0.65, "rev-vdW-DF2": -0.63, "PBE0-D3(BJ)": -0.65, "r²SCAN": -0.43}, "r²SCAN+rVV10": {"zero-point_energy_above_the_free_gas's_eV": 0.06, "gas's_wavenumbers_per_cm": [80, 80, 130, 160, 290, 350, 1140, 1640, 1650, 3410, 3520, 3520], "gas's_bonds_Å": [1.022, 1.022, 1.022], "nearest_contacts_Å": "N···H 2.12, H···H 2.31, H···H 2.36, H···O 2.55, N···H 2.75, H···C 3.07", "gas's_Bader_charge": 0.03, "from_its_centre_to_the_untouched_film's_nearest_atom_Å": 2.18, "film's_largest_move_Å": "H 0.68", "film's_strain_energy_eV": 0.11, "film's_bonds_changed": "none", "gas's_atoms_from_its_centre_Å": "N 0.06 -0.03 0.00; H -0.65 -0.47 0.59; H 0.10 0.94 0.32; H -0.33 0.00 -0.94", "film's_atoms_within_4_Å_of_that_centre": "H 1.99 -0.22 -0.86; H 0.45 -2.56 0.45; H 2.02 -0.54 1.87; H -1.23 1.77 -2.12; N 2.84 -0.26 -1.45; N 1.75 -0.82 2.81; N 0.05 -3.49 0.33; O -0.47 -0.21 -3.47; O -3.64 0.16 -0.73; N -0.25 -2.84 -2.39; O 3.52 1.32 0.51; Si 0.69 0.14 3.74; O -0.80 -0.52 3.70; C -2.09 1.69 -2.80; Si -0.95 -3.68 -1.02; N 0.46 1.85 3.50"}}, "cell 3": {"energy_above_the_free_gas_eV": {"r²SCAN+rVV10": -0.89, "rev-vdW-DF2": -0.79, "PBE0-D3(BJ)": -0.89, "r²SCAN": -0.63}, "r²SCAN+rVV10": {"zero-point_energy_above_the_free_gas's_eV": 0.16, "gas's_wavenumbers_per_cm": [190, 210, 230, 390, 740, 770, 1320, 1620, 1620, 3400, 3490, 3530], "gas's_bonds_Å": [1.021, 1.024, 1.025], "nearest_contacts_Å": "N···Si 2.01, N···O 2.47, H···O 2.47, H···O 2.48, N···O 2.48, H···O 2.50", "gas's_Bader_charge": 0.06, "from_its_centre_to_the_untouched_film's_nearest_atom_Å": 2.33, "film's_largest_move_Å": "H 0.26", "film's_strain_energy_eV": 1.06, "film's_bonds_changed": "none", "gas's_atoms_from_its_centre_Å": "N 0.06 0.02 -0.01; H -0.59 0.42 -0.69; H -0.07 -1.00 -0.03; H -0.22 0.34 0.91", "film's_atoms_within_4_Å_of_that_centre": "Si 1.92 0.59 -0.55; O 1.49 -0.03 -2.04; O 1.34 2.13 -0.29; O 2.46 -0.27 0.77; H -2.97 0.20 0.72; O 1.27 -2.34 1.60; N -2.78 -0.19 1.64; O -1.81 -2.60 0.71; O -0.09 -3.22 -1.11; Si 2.75 -1.85 1.02; O -1.28 2.60 2.05; O 1.45 2.42 2.50; Si -2.67 -1.88 1.92; N 3.60 1.05 -1.02; H 0.18 0.69 3.88; Si 1.96 -0.94 -3.29"}}, "cell 4": {"energy_above_the_free_gas_eV": {"r²SCAN+rVV10": -0.65, "rev-vdW-DF2": -0.64, "PBE0-D3(BJ)": -0.67, "r²SCAN": -0.46}, "r²SCAN+rVV10": {"zero-point_energy_above_the_free_gas's_eV": 0.07, "gas's_wavenumbers_per_cm": ["soft", 100, 120, 160, 330, 410, 1140, 1640, 1660, 3410, 3510, 3540], "gas's_bonds_Å": [1.02, 1.022, 1.023], "nearest_contacts_Å": "H···O 2.10, N···H 2.15, H···H 2.35, H···O 2.44, H···N 3.06, H···O 3.08", "gas's_Bader_charge": 0.02, "from_its_centre_to_the_untouched_film's_nearest_atom_Å": 2.25, "film's_largest_move_Å": "H 0.33", "film's_strain_energy_eV": 0.06, "film's_bonds_changed": "none", "gas's_atoms_from_its_centre_Å": "N -0.02 0.00 0.07; H -0.78 0.32 -0.53; H 0.78 0.61 -0.16; H 0.24 -0.93 -0.27", "film's_atoms_within_4_Å_of_that_centre": "H -1.69 -0.24 1.39; H 0.77 0.65 2.20; O 2.29 1.90 -0.85; N -2.59 -0.19 1.90; O -3.14 0.95 -0.51; N 1.26 0.57 3.09; Si 1.79 2.81 -2.11; O -1.92 2.28 -2.62; O 0.27 3.41 -2.02; Si -3.80 0.69 0.99"}}, "cell 5": {"energy_above_the_free_gas_eV": {"r²SCAN+rVV10": -0.8, "rev-vdW-DF2": -0.77, "PBE0-D3(BJ)": -0.82, "r²SCAN": -0.57}, "r²SCAN+rVV10": {"zero-point_energy_above_the_free_gas's_eV": 0.15, "gas's_wavenumbers_per_cm": [120, 190, 280, 320, 690, 800, 1300, 1620, 1630, 3370, 3490, 3530], "gas's_bonds_Å": [1.021, 1.022, 1.026], "nearest_contacts_Å": "H···O 2.04, N···Si 2.07, H···H 2.20, H···O 2.45, N···O 2.62, H···C 2.73", "gas's_Bader_charge": 0.06, "from_its_centre_to_the_untouched_film's_nearest_atom_Å": 2.4, "film's_largest_move_Å": "Si 0.31", "film's_strain_energy_eV": 0.79, "film's_bonds_changed": "none", "gas's_atoms_from_its_centre_Å": "N 0.00 0.06 -0.02; H 0.85 -0.17 0.51; H -0.80 -0.18 0.56; H -0.04 -0.54 -0.84", "film's_atoms_within_4_Å_of_that_centre": "Si -0.10 2.05 -0.60; O -1.34 1.40 -1.57; O -0.36 2.46 1.00; C 1.84 2.10 -0.64; H -2.77 0.76 0.30; O 2.60 0.32 1.45; O 3.05 -0.49 -1.32; Si 2.56 1.91 1.13; Si 2.87 1.09 -1.82; O -0.29 3.68 -1.15; C -3.87 0.81 0.42; Si 0.58 3.49 1.86"}}}, "run_times": ["r²SCAN+rVV10 relaxation and vibrations of the free gas, in VASP (4 atoms): 650 s on 16 vCPUs (Intel Xeon).", "single points in r²SCAN+rVV10, then rev-vdW-DF2, then r²SCAN, then PBE0-D3(BJ), in VASP, 16 runs (4 to 126 atoms): 165 to 2,028 s each on 16 vCPUs (AMD EPYC, Intel Xeon).", "r²SCAN+rVV10 relaxation of the film alone, in VASP, 8 runs (122 atoms): 182 to 3,521 s each on 16 vCPUs (AMD EPYC, Intel Xeon).", "the search for sites and paths with the learned potential PET-MAD-S 1.6, 5 runs (126 atoms): 3,182 to 10,332 s each on 16 vCPUs (AMD EPYC, Intel Xeon).", "r²SCAN+rVV10 relaxation of the gas at a site, in VASP, 20 runs (126 atoms): 129 to 820 s each on 16 vCPUs (AMD EPYC, Intel Xeon).", "r²SCAN+rVV10 search for the saddle at a top, in VASP, 21 runs (126 atoms): 341 to 3,291 s each on 16 vCPUs (AMD EPYC, Intel Xeon).", "r²SCAN+rVV10 relaxations from both sides of the highest top, in VASP, 5 runs (126 atoms): 832 to 2,548 s each on 16 vCPUs (AMD EPYC, Intel Xeon).", "single points in r²SCAN+rVV10, in VASP, 10 runs (122 atoms): 218 to 467 s each on 16 vCPUs (AMD EPYC, Intel Xeon).", "r²SCAN+rVV10 vibrations of the gas in the held film, in VASP, 10 runs (126 atoms): 955 to 2,110 s each on 16 vCPUs (AMD EPYC, Intel Xeon)."]}